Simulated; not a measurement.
{"formula": "NaCaB5O6(OH)6·5H2O", "space_group": "P-1", "property": "band gap", "method": {"name": "HSE06, without phonons or spin–orbit coupling, but for the values that name the coupling", "program": "dft"}, "notes": ["Coordinates of k are in the reciprocal axes of the conventional cell."], "structure": {"cell": {"a": 6.563, "b": 8.67, "c": 12.661, "alpha": 105.46, "beta": 90.37, "gamma": 108.47}, "sites": [["Na", "2i", 0.2472, 0.4759, 0.0006], ["Ca", "2i", 0.3014, 0.1427, 0.527], ["H", "2i", 0.0295, 0.7867, 0.5538], ["H", "2i", 0.0931, 0.5844, 0.8427], ["H", "2i", 0.0644, 0.0836, 0.7097], ["H", "2i", 0.0957, 0.0999, 0.919], ["H", "2i", 0.1255, 0.1452, 0.1085], ["H", "2i", 0.1158, 0.4009, 0.3254], ["H", "2i", 0.1289, 0.8226, 0.8168], ["H", "2i", 0.184, 0.4352, 0.6322], ["H", "2i", 0.2953, 0.0751, 0.7311], ["H", "2i", 0.3352, 0.1877, 0.9724], ["H", "2i", 0.2902, 0.5774, 0.4823], ["H", "2i", 0.3239, 0.8035, 0.0904], ["H", "2i", 0.3289, 0.7988, 0.9634], ["H", "2i", 0.4308, 0.5359, 0.6444], ["H", "2i", 0.3935, 0.3608, 0.8022], ["H", "2i", 0.4922, 0.4449, 0.1797], ["B", "2i", 0.1022, 0.6481, 0.2269], ["B", "2i", 0.2206, 0.7628, 0.4279], ["B", "2i", 0.2119, 0.1893, 0.2755], ["B", "2i", 0.3338, 0.9479, 0.2992], ["B", "2i", 0.4256, 0.8239, 0.7701], ["O", "2i", 0.0036, 0.4844, 0.8642], ["O", "2i", 0.0619, 0.1108, 0.1722], ["O", "2i", 0.0738, 0.8408, 0.4949], ["O", "2i", 0.093, 0.6241, 0.3296], ["O", "2i", 0.1474, 0.317, 0.3539], ["O", "2i", 0.1866, 0.1897, 0.9813], ["O", "2i", 0.2103, 0.7982, 0.2083], ["O", "2i", 0.2104, 0.0634, 0.3317], ["O", "2i", 0.2186, 0.148, 0.7133], ["O", "2i", 0.2385, 0.7617, 0.8165], ["O", "2i", 0.32, 0.4322, 0.6024], ["O", "2i", 0.3378, 0.6988, 0.4943], ["O", "2i", 0.3822, 0.8961, 0.3938], ["O", "2i", 0.3939, 0.7734, 0.0229], ["O", "2i", 0.4324, 0.2643, 0.2419], ["O", "2i", 0.4633, 0.9704, 0.7426], ["O", "2i", 0.4847, 0.4645, 0.8557]], "relaxed_in": "r²SCAN+rVV10", "starting_structure": "a measured one from the Crystallography Open Database"}, "values": {"band_gap_eV": 7.18, "gap_type": "indirect", "valence_top_at": "zone-boundary point k = (0, 0.5, −0.5)", "conduction_bottom_at": "Γ", "least_direct_gap_eV": 7.23, "least_direct_gap_at": "Γ", "band_gap_with_spin_orbit_eV": 7.18}, "ground_state": {"method": "r²SCAN+rVV10", "program": "dft", "energy_above_hull_meV_per_atom": 0, "band_gap_eV": 5.82, "magnetic_order": "none"}, "notes_on_the_results": {"notes": ["Spin–orbit coupling doesn't change the gap in r²SCAN on this structure, and so is taken not to change HSE06's."], "on_the_method": {"known_error": "In our tests on 19 crystals other than halides to which it gave over 6 eV, HSE06 missed the measured gap, mostly an edge of absorption, by 0.65 eV on average, and was usually too narrow."}}, "run_times": {"this_property": ["HSE06 single point with band energies (80 atoms, 8 k-points, bands at 4 k-points): 33 s on 32 vCPUs (AMD EPYC).", "r²SCAN single point, 2 runs (80 atoms): 10 s (18 k-points) and 30 s (64 k-points) on 16 vCPUs (AMD EPYC).", "r²SCAN single point with band energies, 2 runs (80 atoms, 18 k-points): 23 s (bands at 37 k-points) and 42 s (bands at 93 k-points) on 16 vCPUs (AMD EPYC).", "r²SCAN+SOC single point with band energies (80 atoms, 18 k-points, with a search for the band edges over many further k-points): 51 s on 16 vCPUs (AMD EPYC).", "Together these used 59 vCPU-minutes.", "Of these, the runs added for a study of the band edges with spin–orbit coupling (methods run: r²SCAN, r²SCAN+SOC) used 42 vCPU-minutes.", "A calculation may also rest on runs that weren't added for it."]}}